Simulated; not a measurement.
{"formula": "Ba2YInTe5", "space_group": "Cmc2_1", "property": "the band gap in LAK, TASK, mTASK or HLE17, semilocal stand-ins for a hybrid", "method": {"name": "a meta-GGA made for gaps, starting from the crystal as relaxed in r²SCAN+rVV10", "program": "VASP 6.6.1", "settings": {"functional": "mTASK"}, "run_in": "mTASK", "in_general": "Each meta-GGA is self-consistent on the ground state's structure and magnetic order, without spin–orbit coupling. Against measured gaps, our mean signed errors for s–p semiconductors and for insulators over 4.5 eV were: TASK +0.1 and −0.5 eV, mTASK +0.4 and +0.5, LAK −0.2 and −2.4, HLE17 −0.3 and −1.7, and r²SCAN −0.6 and −2.5. All were low for oxides with empty d shells, and TASK averaged −0.7 in oxides and fluorides. VASP gives the levels, and our own scripts find the band edges. Any check in GPAW calls Libxc through a wrapper of our own for LAK and HLE17, and makes some of its PAW files afresh."}, "structure": {"cell": {"a": 4.545, "b": 20.228, "c": 14.189}, "sites": [["Ba", "4a", 0, 0.1191, 0], ["Ba", "4a", 0, 0.1304, 0.3663], ["Y", "4a", 0, 0.2088, 0.6642], ["In", "4a", 0, 0.444, 0.249], ["Te", "4a", 0, 0.049, 0.6316], ["Te", "4a", 0, 0.2922, 0.0207], ["Te", "4a", 0, 0.3097, 0.3174], ["Te", "4a", 0, 0.3563, 0.681], ["Te", "4a", 0, 0.4956, 0.921]], "relaxed_in": "r²SCAN+rVV10", "starting_structure": "a measured one from the Crystallography Open Database"}, "values": {"band_gap_in_mTASK_in_eV": 1.78, "excess_of_the_least_direct_gap_over_the_band_gap_in_mTASK_in_eV": 0}, "notes_on_the_results": {"notes": ["Band gap in mTASK, by VASP, on the structure that r²SCAN+rVV10 gave: 1.78 eV, direct, at Γ.", "Band gap in r²SCAN+rVV10 itself, by our DFT code in the ground state: 1.06 eV, direct, at Γ."]}, "run_times": {"this_calculation": ["VASP, mTASK ground state and band-edge search (18 atoms, 20 k-points): 29 min on 16 vCPUs (AMD EPYC)."]}}